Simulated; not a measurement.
{"formula": "NbCr3Ga2C2", "space_group": "P3m1", "property": "magnetic ordering temperature, exchange couplings and magnons", "method": {"name": "r²SCAN linear response, with a classical Monte Carlo", "program": "The DFT code and UppASD 6.0.2"}, "notes": ["The spins are turned slightly, with all the electrons free to relax, and the energy is mapped on E = −Σ J e·e over pairs of unit vectors, so a positive J favours parallel spins.", "The Curie–Weiss temperature is much rougher than an ordering temperature, and can have the wrong sign where couplings compete.", "A coupling's neighbours are the number of such pairs that an atom of its first site has, on average.", "An element's sites are numbered as they come in the structure.", "The remaining notes are on the crystal's structure and ground state.", "r²SCAN puts the magnetic metals Cr, Fe and Co too low in energy beside many of their compounds, so one that has been made can seem unstable, most of all where that element is among its competing phases.", "r²SCAN can give a metal moments that are too large, or that the real one lacks, and can choose the wrong order."], "caution": "Some of these results are doubtful; see the notes after them.", "values": {"curie_temperature_K": 410, "mean_field_temperature_K": 900, "curie_weiss_temperature_K": -181, "model_keeps_the_order": true, "magnon_bandwidth_meV": 481, "mean_spins_with_what_they_induce_μB": {"Cr1": 2.27, "Cr2": 2.01, "Cr3": 1.75}, "chief_couplings": [{"pair": "Cr1–Cr2", "distance_Å": 2.68, "neighbours": 3, "spins": "opposed", "J_meV": -31.0}, {"pair": "Cr1–Cr2", "distance_Å": 4.03, "neighbours": 3, "spins": "opposed", "J_meV": -29.0}, {"pair": "Cr1–Cr1", "distance_Å": 3.01, "neighbours": 6, "spins": "parallel", "J_meV": 13.1}, {"pair": "Cr1–Cr1", "distance_Å": 6.02, "neighbours": 6, "spins": "parallel", "J_meV": -18.5}, {"pair": "Cr2–Cr2", "distance_Å": 3.01, "neighbours": 6, "spins": "parallel", "J_meV": 14.6}, {"pair": "Cr3–Cr3", "distance_Å": 3.01, "neighbours": 6, "spins": "parallel", "J_meV": 20.6}, {"pair": "Cr2–Cr3", "distance_Å": 4.15, "neighbours": 1, "spins": "parallel", "J_meV": 128.5}, {"pair": "Cr1–Cr3", "distance_Å": 7.51, "neighbours": 3, "spins": "opposed", "J_meV": -1.5}]}, "structure": {"cell": {"a": 3.011, "c": 12.846}, "sites": [["Nb", "1a", 0, 0, 0], ["Cr", "1a", 0, 0, 0.3383], ["Cr", "1b", "1/3", "2/3", 0.4969], ["Cr", "1b", "1/3", "2/3", 0.8203], ["Ga", "1a", 0, 0, 0.6589], ["Ga", "1b", "1/3", "2/3", 0.174], ["C", "1c", "2/3", "1/3", 0.4175], ["C", "1c", "2/3", "1/3", 0.8942]], "relaxed_in": "r²SCAN", "starting_structure": "a calculated one from the Open Quantum Materials Database"}, "ground_state": {"method": "r²SCAN", "program": "dft", "energy_above_hull_meV_per_atom": 37, "magnetic_order": "ferrimagnetic", "kind_of_order_is_decided_in_this_method": false}, "notes_on_the_results": {"notes": ["In this calculation it is a metal. The moment on Nb (0.14 μB) counts as induced, and not as a spin. Induced moments are by Hirshfeld's partitioning.", "All of one atom's couplings add up to: Cr1 +212, Cr2 +283, Cr3 +170 meV. In such a sum each counts as positive where it favours this order. The model fades them out between 12 and 24 Å, and each sum is of the faded ones, though the chief couplings are given whole. Couplings that aren't listed change these sums markedly. In the model, parallel spins lie 121 meV per spin above this order, with the structure held.", "In the model this order is stable against every small turn, so no spiral, canting or other order lies lower.", "Couplings that oppose this order cancel 46% of those that favour it. The Monte Carlo's figure is sensitive to errors in that share. In a ferrimagnet the Curie–Weiss temperature describes only the susceptibility far above the transition, and says little about the transition itself.", "The magnons are from linear spin-wave theory without anisotropy, and the stiffness D of ħω = Dq² is 663 meV Å², the geometric mean of three principal values that run from 540 to 1000. That is an exchange stiffness A of 3.9 pJ/m. But the long waves depend too much on distant couplings for that to be given as a value. The higher magnons would be broadened by the electrons' spin flips.", "The response is on a k-mesh of 972 points, with a smearing of 0.1 eV.", "A metal's distant couplings converge slowly. In our test on 142 metals of up to 16 atoms, by the force theorem, a k-mesh 1.5 times as fine, with the couplings faded out by 36 Å, changed the mean-field temperature by a median 1%. It changed those stiffnesses and magnon speeds that we would give as values by a median 3%, and one in ten by over 14%, and it reversed the order's stability against small turns in 9 of the metals.", "The remaining notes are on the crystal's structure and ground state.", "The magnetic order is undecided, since the lowest states are too close to rank with confidence."]}, "run_times": {"this_property": ["r²SCAN single point (8 atoms, 225 k-points, spin-polarised, light settings): 10 s on 4 vCPUs (AMD EPYC).", "r²SCAN single point with exchange couplings (8 atoms, 972 k-points, spin-polarised): 11 min on 8 vCPUs (Intel Xeon).", "UppASD, classical Heisenberg Monte Carlo temperature scan with the model's ground state and spin waves (3 spins and 2,584 couplings per cell, supercells of some thousands of spins): 8.8 min on 4 vCPUs (AMD EPYC).", "Together these used 2.0 vCPU-hours."]}}